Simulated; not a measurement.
{"formula": "Ba2PdPt2", "space_group": "Immm", "property": "plasma frequency and Fermi velocity", "method": {"name": "r²SCAN", "program": "The DFT code and BoltzTraP2 26.3.1", "known_error": "In our tests on 28 metals, its plasma frequencies missed the measured ones by 13% in the median and were mostly too high, most of all in the magnets Fe and FeSn, at 1.7 and 2.6 times the measured."}, "notes": ["BoltzTraP2 interpolated the bands from 724 irreducible k-points. The sums over the Fermi surface are at 300 K, without spin–orbit coupling. The plasma frequency is Drude's, unscreened. All electrons are taken to have one mean free path λ, which isn't calculated. Correlations that make electrons heavier are left out."], "structure": {"cell": {"a": 4.767, "b": 5.554, "c": 9.525}, "sites": [["Ba", "4i", 0, 0, 0.3067], ["Pd", "2b", 0, 0.5, 0.5], ["Pt", "4g", 0, 0.2535, 0]], "relaxed_in": "r²SCAN", "starting_structure": "a calculated one from the Alexandria database"}, "values": {"plasma_frequency_eV": 1.98, "rms_fermi_velocity_1e5_m_per_s": 3.75, "resistivity_times_mean_free_path_1e-16_ohm_m2": 54.0, "lowest_plasma_frequency_eV": 1.5, "highest_plasma_frequency_eV": 2.26, "resistivity_times_mean_free_path_along_best_axis_1e-16_ohm_m2": 39.1, "resistivity_times_mean_free_path_along_worst_axis_1e-16_ohm_m2": 87.8}, "ground_state": {"method": "r²SCAN", "program": "dft", "energy_above_hull_meV_per_atom": 38, "magnetic_order": "none"}, "notes_on_the_results": {"notes": ["The plasma frequency is 2.26 eV along a, 2.11 along b and 1.50 along c, with a root mean square of 1.98. On their own k-mesh, these sums have 0.27 states per eV and atom at the Fermi level.", "The resistivity times λ is 39.1 × 10⁻¹⁶ Ω m² along a, 53.7 along b and 87.8 along c, with a harmonic mean of 54.0."]}, "run_times": {"this_property": ["r²SCAN single point with band energies, 2 runs (5 atoms, 384 k-points): 16 s (bands at 110 k-points) and 24 s (bands at 298 k-points) on 4 vCPUs (AMD EPYC).", "r²SCAN single point with band energies, 3 runs (5 atoms, 384 k-points): from 10 s (bands at 320 k-points) to 15 s (bands at 724 k-points) on 16 vCPUs (AMD EPYC), summing to 37 s.", "BoltzTraP2, band interpolation and Boltzmann transport, 3 runs (5 atoms, 3 bands): from 4 s (110 irreducible k-points) to 6 s (724 irreducible k-points) on 4 vCPUs (AMD EPYC), summing to 14 s.", "Together these used 13 vCPU-minutes."]}}